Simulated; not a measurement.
{"what": "The passage of one Bi atom through graphene with a six-atom hole (one ring) whose 6 rim atoms each carry one F.", "series": ["Metals through graphene with a six-atom hole (one ring) whose 6 rim atoms each carry one F (the metal changes)", "Bi through openings in graphene (the opening changes)"], "method": "Plane-wave PAW DFT in our DFT code, with a smooth cutoff about 570 eV, Gaussian smearing of 0.05 eV, a dipole correction and a search for lower electronic states at each minimum and top. Structures, and every value that names no other method, are from r²SCAN+rVV10 on a shifted 2×2 k-mesh, at its own lattice constant. The values of HSE06+rVV10, rev-vdW-DF2, RPBE are single points at those structures, and not their own minima or saddles. HSE06's rVV10 has our DFT code's own fitted damping. RPBE has no dispersion. Each value under energies includes the change that r²SCAN+rVV10 gave on a shifted 4×4 k-mesh. The periodic cell is neutral, with one guest, and the sheet free-standing, with no substrate, metal film or field. Energies are static, with no zero-point or thermal terms, and with collinear spin and no spin–orbit coupling.", "search": "The learned potential PET-MAD-S 1.6 proposed the structures: it dropped the atom on up to ten spots of each face (or of one, where they're alike) and put it at 16 random places in the sheet, all within 2.3 Å of the defect's middle, and relaxed 1 way through, of which 1 had its minima relaxed in DFT. The minima and tops given here were then relaxed in r²SCAN+rVV10, with every atom free and the cell fixed, the tops by a climbing elastic band. The atom was also dropped into the widest channel in r²SCAN+rVV10 itself. The path is the lowest over all those hops, which may be joined through copies by symmetry. Hops that looked far lower than the highest weren't climbed. No path was tried on which the atom stays behind in place of one of the sheet's, so a lower route may exist.", "lab_check": "The barriers are unchecked, as we found no measured one for a metal's passage through a known opening. Against related measurements, mostly on supported sheets or bulk crystals, r²SCAN+rVV10 missed two of our marks. Taking a top under the free atom's energy plus 0.3 eV as passable, it gave 4 of 5 reported outcomes (3 of them inferred with DFT's help), but not the only one that was blocked, Au at bilayer silica. For K on graphene it gave a binding 46% (0.46 eV) stronger, and a height just over 7% lower, than those on graphite, against marks of 25% and 7%. It met our marks on 6 bond lengths in graphene's holes (1.2% off on average; 4 are EXAFS fits of N-doped carbon powders) and on adatoms' sites and magnetism (5 of 6 right, but not Co's site).", "known_errors": "The search can miss a lower path or minimum. A second one, with other random starts and twice the effort, moved 5 of 58 random cases' barriers by over 0.1 eV: one down by 0.4 eV (53%), and four up by 8 to 14%. Another learned potential led DFT to a barrier over 0.1 eV lower in 2 of 27 (by 4 to 5%), and to such a deeper minimum in 1 of 28 (by 7% of its binding). Cells about twice as large moved 10 barriers by 0.05 eV on average (1.5% of their mean, but 45% of the smallest), and their binding energies by up to 7%, though the cases that depend most on the k-mesh weren't among them. In 4 cases VASP, on the same structures, differed by up to 0.02 eV in the barrier (at most 8%) and up to 0.13 eV in the binding energy (29% of that one).", "definitions": "A minimum counts if the guest has pulled none of the sheet's atoms from its place and lies within 3.1 Å of the defect's axis, or else only where no other was found. A landing is the lowest such one that an atom dropped from that side relaxed into, which can lie within the sheet, or at which the proposed paths stopped at over 0.5 Å from the middle on that side, if the way from there has the same top. A barrier is the path's top over that landing, so it leaves out the energy to get away again afterwards. The binding energy is the free atom's and the empty sheet's, less that of the deepest minimum that counts, which needn't lie on the path. A height is over the sheet's middle plane, as that lies about the atom. The solid metal is rhombohedral Bi.", "empty_sheet": {"cell": "C66F6", "unstrained_lattice_constant_A": 2.455, "faces_are_alike": true, "widest_straight_channel_radius_to_the_nuclei_A": 1.74, "buckling_A": 0.48, "cell_moment_muB": {"r²SCAN+rVV10": 0.0, "HSE06+rVV10": 0.0, "rev-vdW-DF2": 0.0, "RPBE": 0.0}, "work_function_of_the_upper_face_eV": 4.32, "about": "This is the lowest form that was found from starts near the plain cut. One whose atoms have hopped to other sites could be lower.", "largest_move_as_the_opening_relaxed_A": 0.26}, "free_atom_moment_muB": {"r²SCAN+rVV10": 3.0, "HSE06+rVV10": 3.0, "rev-vdW-DF2": 3.0, "RPBE": 3.0}, "outcome": "A trap lies on the path, out of which the atom has to climb about 2.3 eV in r²SCAN+rVV10, more than the barrier from above. The highest hop stays outside the sheet, on one face, so the crossing itself is easier than the barrier.", "energies": {"barrier_from_above_eV": {"r²SCAN+rVV10": 1.33, "HSE06+rVV10": 1.58, "rev-vdW-DF2": 1.18, "RPBE": 1.36}, "binding_energy_eV": {"r²SCAN+rVV10": 0.12, "HSE06+rVV10": 0.13, "rev-vdW-DF2": 0.12, "RPBE": -0.05}, "top_over_the_free_atom_eV": {"r²SCAN+rVV10": 1.21, "HSE06+rVV10": 1.45, "rev-vdW-DF2": 1.05, "RPBE": 1.41}, "deepest_minimum_over_the_solid_metal_eV": {"r²SCAN+rVV10": 2.43}, "top_over_the_solid_metal_eV": {"r²SCAN+rVV10": 3.76}, "deepest_minimum_over_an_adatom_on_the_perfect_sheet_eV": {"r²SCAN+rVV10": 0.06, "HSE06+rVV10": 0.07, "rev-vdW-DF2": 0.06, "RPBE": -0.06}, "top_over_an_adatom_on_the_perfect_sheet_eV": {"r²SCAN+rVV10": 1.39, "HSE06+rVV10": 1.65, "rev-vdW-DF2": 1.24, "RPBE": 1.3}}, "agreement": {"barrier_from_above": "The 4 functionals span 0.40 eV (30% of r²SCAN+rVV10's value), and agree on the sign.", "binding_energy": "The 4 functionals span 0.18 eV (150% of r²SCAN+rVV10's value), and differ in sign.", "top_over_the_free_atom": "The 4 functionals span 0.40 eV (33% of r²SCAN+rVV10's value), and agree on the sign."}, "landing_from_above": {"height_A": 4.05, "nearest_neighbours_A": {"F": [3.64, 3.67, 3.7]}, "guest_hirshfeld_moment_muB": 2.91, "guest_bader_charge_e": 0.03, "largest_move_of_a_sheet_atom_A": 0.03, "cell_moment_muB": {"r²SCAN+rVV10": 3.0, "HSE06+rVV10": 3.0, "rev-vdW-DF2": 3.0, "RPBE": 3.0}, "work_function_of_the_upper_face_eV": 4.41}, "top_of_the_path": {"height_A": 3.27, "nearest_neighbours_A": {"F": [2.27]}, "guest_hirshfeld_moment_muB": 2.3, "guest_bader_charge_e": 0.48, "largest_move_of_a_sheet_atom_A": 0.43, "cell_moment_muB": {"r²SCAN+rVV10": 3.0, "HSE06+rVV10": 3.0, "rev-vdW-DF2": 3.0, "RPBE": 3.0}, "work_function_of_the_upper_face_eV": 4.05, "energy_of_bending_the_sheet_alone_eV": 1.66}, "lower_minimum_with_an_atom_of_the_sheet_out_of_its_place": {"under_the_deepest_that_counts_eV": 1.01, "height_A": 1.73, "from_the_axis_A": 1.47, "nearest_neighbours_A": {"F": [2.04], "C": [2.27]}, "sheet_bonds_opened": ["C–F from 1.33 to 2.91 Å"]}, "lower_minimum_away_from_the_opening": {"under_the_deepest_that_counts_eV": 0.06, "height_A": 3.68, "from_the_axis_A": 3.48, "nearest_neighbours_A": {"C": [3.86, 3.89, 3.95, 4.03, 4.05]}}, "path": {"about": "From above to below, in r²SCAN+rVV10, without the finer mesh. Energies count from the landing from above, and the images' include the smearing's entropy.", "steps": [{"minimum_eV": 0.0, "height_A": 4.05, "nearest_neighbours_A": {"F": [3.64, 3.67, 3.7]}}, {"hop": "climbed", "top_eV": 0.61, "images_height_A": [4.05, 4.01, 3.76, 3.7, 2.53, 2.47], "images_eV": [0.0, -0.01, -0.05, -0.06, 0.61, 0.59], "images_cell_moment_muB": [3.0, 3.0, 3.0, 3.0, 3.0, 1.0], "its_dips_relaxed": [{"minimum_eV": -0.06, "height_A": 3.68, "nearest_neighbours_A": {"C": [3.87, 3.88, 3.94, 4.05, 4.05]}}]}, {"minimum_eV": 0.59, "height_A": 2.47, "nearest_neighbours_A": {"C": [2.39]}}, {"hop": "climbed", "top_eV": 1.33, "images_height_A": [2.47, 4.0, 3.27, 3.4, 2.9, 1.82, 1.79, 1.73], "images_eV": [0.59, -0.01, 1.33, 0.68, 0.59, -0.93, -0.98, -1.01], "images_cell_moment_muB": [1.0, 3.0, 3.0, 1.0, 1.0, 1.0, 1.0, 1.0], "its_dips_relaxed": [{"minimum_eV": -0.06, "height_A": 3.68, "nearest_neighbours_A": {"C": [3.86, 3.89, 3.95, 4.03, 4.05]}}]}, {"minimum_eV": -1.01, "height_A": 1.73, "nearest_neighbours_A": {"F": [2.04], "C": [2.27]}}, {"hop": "not climbed, as it looked far lower than the highest"}, {"minimum_eV": -0.89, "height_A": 1.39, "nearest_neighbours_A": {"F": [2.04], "C": [2.25, 2.39]}}, {"hop": "climbed", "top_eV": 0.15, "images_height_A": [1.39, 1.38, 1.05, 0.32, -0.03, -0.62, -1.35, -1.39], "images_eV": [-0.89, -0.89, -0.5, 0.14, 0.04, 0.02, -0.85, -0.88], "images_cell_moment_muB": [1.0, 1.0, 1.0, 0.9, 1.0, 0.3, 1.0, 1.0]}, {"minimum_eV": -0.89, "height_A": -1.39, "nearest_neighbours_A": {"F": [2.04], "C": [2.25, 2.39]}}, {"hop": "not climbed, as it looked far lower than the highest"}, {"minimum_eV": -1.01, "height_A": -1.73, "nearest_neighbours_A": {"F": [2.04], "C": [2.27]}}, {"hop": "a copy of another by symmetry", "top_eV": 1.33, "images_height_A": [-1.73, -1.79, -1.82, -2.9, -3.4, -3.27, -4.0, -2.47], "images_eV": [-1.01, -0.98, -0.93, 0.59, 0.68, 1.33, -0.01, 0.59], "images_cell_moment_muB": [1.0, 1.0, 1.0, 1.0, 1.0, 3.0, 3.0, 1.0], "its_dips_relaxed": [{"minimum_eV": -0.06, "height_A": -3.68, "nearest_neighbours_A": {"C": [3.86, 3.89, 3.95, 4.03, 4.05]}}]}, {"minimum_eV": 0.59, "height_A": -2.47, "nearest_neighbours_A": {"C": [2.39]}}, {"hop": "a copy of another by symmetry", "top_eV": 0.61, "images_height_A": [-2.47, -2.53, -3.7, -3.76, -4.01, -4.05], "images_eV": [0.59, 0.61, -0.06, -0.05, -0.01, 0.0], "images_cell_moment_muB": [1.0, 3.0, 3.0, 3.0, 3.0, 3.0], "its_dips_relaxed": [{"minimum_eV": -0.06, "height_A": -3.68, "nearest_neighbours_A": {"C": [3.87, 3.88, 3.94, 4.05, 4.05]}}]}, {"minimum_eV": 0.0, "height_A": -4.05, "nearest_neighbours_A": {"F": [3.64, 3.67, 3.7]}}], "crosses_this_far_from_the_axis_A": 0.9, "higher_paths_tops_eV": [1.88]}, "structures": {"about": "Cartesian positions in Å, from r²SCAN+rVV10, of the guest and of 24 of the sheet's atoms about its way.", "cell": [[14.728, 0.0, 0.0], [-7.364, 12.755, 0.0], [0.0, 0.0, 14.0]], "empty": ["C -1.23 3.56 0.01", "C 0.00 2.94 0.24", "C 2.47 -2.84 0.01", "C 2.54 -1.47 0.24", "C 2.54 1.47 -0.24", "C 3.69 0.72 -0.01", "C 1.23 3.56 0.01", "C 2.47 2.84 -0.01", "C 3.69 -0.72 0.01", "C -3.69 0.72 -0.01", "C -2.47 -2.84 0.01", "C -1.23 -3.56 -0.01", "C -3.69 -0.72 0.01", "C -2.54 -1.47 0.24", "C -2.54 1.47 -0.24", "C -2.47 2.84 -0.01", "C 0.00 -2.94 -0.24", "C 1.23 -3.56 -0.01", "F -1.50 -0.87 0.82", "F -1.50 0.87 -0.82", "F 0.00 1.74 0.82", "F 1.50 0.87 -0.82", "F 1.50 -0.87 0.82", "F 0.00 -1.74 -0.82"], "landing_from_above": ["Bi 0.04 -0.06 4.03", "C -1.23 3.56 0.00", "C 0.00 2.94 0.23", "C 2.47 -2.84 0.00", "C 2.54 -1.47 0.22", "C 2.55 1.47 -0.25", "C 3.69 0.72 -0.01", "C 1.23 3.56 0.00", "C 2.47 2.84 -0.01", "C 3.69 -0.72 0.00", "C -3.69 0.72 -0.01", "C -2.47 -2.84 0.00", "C -1.23 -3.56 -0.01", "C -3.69 -0.72 0.00", "C -2.54 -1.47 0.23", "C -2.55 1.47 -0.25", "C -2.47 2.84 -0.01", "C 0.00 -2.94 -0.25", "C 1.23 -3.56 -0.01", "F -1.50 -0.86 0.79", "F -1.51 0.87 -0.84", "F 0.00 1.73 0.80", "F 1.51 0.87 -0.84", "F 1.50 -0.86 0.79", "F 0.00 -1.74 -0.84"], "top_of_the_path": ["Bi 0.81 -0.47 3.37", "C -1.23 3.56 0.06", "C 0.00 2.95 0.31", "C 2.46 -2.84 -0.12", "C 2.55 -1.47 -0.03", "C 2.53 1.46 -0.23", "C 3.70 0.72 -0.09", "C 1.23 3.56 0.05", "C 2.46 2.84 0.01", "C 3.69 -0.71 -0.12", "C -3.69 0.72 0.04", "C -2.47 -2.84 0.05", "C -1.22 -3.55 0.01", "C -3.70 -0.72 0.06", "C -2.55 -1.47 0.31", "C -2.54 1.46 -0.17", "C -2.47 2.84 0.04", "C 0.00 -2.92 -0.23", "C 1.23 -3.56 -0.09", "F -1.53 -0.88 0.93", "F -1.48 0.85 -0.71", "F 0.00 1.76 0.93", "F 1.45 0.84 -0.70", "F 1.49 -0.86 1.24", "F -0.01 -1.68 -0.70"]}, "run_times": ["relaxation with r²SCAN+rVV10 in our DFT code (2 atoms): 4 s on 8 vCPUs (AMD EPYC).", "starting structures, relaxed by the learned potential PET-MAD-S 1.6 (72 atoms): 56 s on 4 vCPUs (AMD EPYC).", "r²SCAN+rVV10 relaxations in our DFT code, with searches for lower electronic states, 19 runs (72 to 73 atoms): 156 to 1,277 s each on 16 vCPUs (AMD EPYC, Intel Xeon).", "a search for resting places and paths, by the learned potential PET-MAD-S 1.6 (73 atoms): 1,267 s on 8 vCPUs (Intel Xeon).", "r²SCAN+rVV10 climbing elastic band in our DFT code, with a search for lower electronic states at its top, 4 runs (73 atoms): 2,585 to 4,892 s each on 16 vCPUs (Intel Xeon).", "single points in our DFT code, with searches for lower electronic states, by r²SCAN+rVV10, rev-vdW-DF2, RPBE, 4 runs (1 to 73 atoms): 103 to 892 s each on 16 vCPUs (AMD EPYC, Intel Xeon).", "HSE06+rVV10 single point in our DFT code, started from r²SCAN+rVV10's, with searches for lower electronic states, 3 runs (72 to 73 atoms): 41 to 45 s each on one H100.", "single points in our DFT code, with searches for lower electronic states, by r²SCAN+rVV10 (72 atoms): 118 s on 16 vCPUs (Intel Xeon).", "HSE06+rVV10 single point in our DFT code, started from r²SCAN+rVV10's, with searches for lower electronic states (1 atoms): 13 s on one H200.", "r²SCAN+rVV10 relaxation of the solid metal in our DFT code (2 atoms): 45 s on 8 vCPUs (Intel Xeon)."]}